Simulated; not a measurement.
{"formula": "ScPt2Zn3", "space_group": "P6/mmm", "property": "plasma frequency and Fermi velocity", "method": {"name": "r²SCAN", "program": "The DFT code and BoltzTraP2 26.3.1", "known_error": "In our tests on 28 metals, its plasma frequencies missed the measured ones by 13% in the median and were mostly too high, most of all in the magnets Fe and FeSn, at 1.7 and 2.6 times the measured."}, "notes": ["BoltzTraP2 interpolated the bands from 1120 irreducible k-points. The sums over the Fermi surface are at 300 K, without spin–orbit coupling. The plasma frequency is Drude's, unscreened. All electrons are taken to have one mean free path λ, which isn't calculated. Correlations that make electrons heavier are left out."], "values": {"plasma_frequency_eV": 6.21, "rms_fermi_velocity_1e5_m_per_s": 6.74, "resistivity_times_mean_free_path_1e-16_ohm_m2": 9.64, "lowest_plasma_frequency_eV": 5.08, "highest_plasma_frequency_eV": 8.02, "resistivity_times_mean_free_path_along_best_axis_1e-16_ohm_m2": 6.61, "resistivity_times_mean_free_path_along_worst_axis_1e-16_ohm_m2": 12.5}, "structure": {"cell": {"a": 5.105, "c": 4.283}, "sites": [["Sc", "1a", 0, 0, 0], ["Pt", "2c", "1/3", "2/3", 0], ["Zn", "3g", 0.5, 0, 0.5]], "relaxed_in": "r²SCAN", "starting_structure": "a calculated one from the Alexandria database"}, "ground_state": {"method": "r²SCAN", "program": "dft", "energy_above_hull_meV_per_atom": 42, "magnetic_order": "none"}, "notes_on_the_results": {"notes": ["The plasma frequency is 5.08 eV in the ab plane and 8.02 along c, with a root mean square of 6.21. On their own k-mesh, these sums have 0.52 states per eV and atom at the Fermi level.", "The resistivity times λ is 12.5 × 10⁻¹⁶ Ω m² in the ab plane and 6.61 along c, with a harmonic mean of 9.64."]}, "run_times": {"this_property": ["r²SCAN single point with band energies, 5 runs (6 atoms, 576 k-points): from 9 s (bands at 72 k-points) to 17 s (bands at 320 k-points) on 4 vCPUs (AMD EPYC), summing to 68 s.", "r²SCAN single point with band energies, 2 runs (6 atoms, 576 k-points): 6 s (bands at 444 k-points) and 10 s (bands at 1,120 k-points) on 16 vCPUs (AMD EPYC).", "BoltzTraP2, band interpolation and Boltzmann transport, 4 runs (6 atoms, 4 bands): from 15 s (168 irreducible k-points) to 28 s (1,120 irreducible k-points) on 4 vCPUs (Intel Xeon), summing to 74 s.", "Together these used 14 vCPU-minutes."]}}